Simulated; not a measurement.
{"formula": "Mg2InNbO6", "space_group": "R3", "property": "effective masses", "method": {"name": "r²SCAN without spin–orbit coupling or phonons, as the bare bands' conductivity masses, averaged over each edge's carriers at 300 K", "program": "The DFT code and BoltzTraP2 26.3.1", "known_error": "In our tests against HSE06 with spin–orbit coupling, r²SCAN's mean masses were 8% off for the electrons of 12 semiconductors and 13% off for the holes of nine, which were mostly too light."}, "notes": ["A carrier's mass is the harmonic mean over directions.", "The distance to the next band is the least at one k-point, among the states within 0.1 eV of the edge.", "Coordinates of k are in the reciprocal axes of the conventional cell.", "The remaining notes are on the crystal's structure and ground state.", "In a wide-gap oxide of Ti, V, Nb, Ta, Mo or W, the gap in r²SCAN is typically 0 to 15% below the measured edge of absorption, by our tests."], "values": {"electron_mass_mₑ": 1.5, "electron_masses_by_direction_mₑ": {"in the ab plane": 1.5, "along c": 1.5}, "electron_density_of_states_mass_mₑ": 3.0, "effective_density_of_conduction_states_at_300_K_per_cm3": 1.3e+20, "conduction_bottom_at": "zone-boundary point k = (0, 0.5, 1)", "distance_to_the_next_conduction_band_eV": 0.57, "hole_mass_mₑ": 2.5, "hole_masses_by_direction_mₑ": {"in the ab plane": 2.1, "along c": 4.1}, "hole_density_of_states_mass_mₑ": 4.9, "effective_density_of_valence_states_at_300_K_per_cm3": 2.7e+20, "valence_top_at": "near k = (0, 0, 0.71)", "distance_to_the_next_valence_band_eV": 0.0}, "structure": {"cell": {"a": 5.243, "c": 14.12}, "sites": [["Mg", "3a", 0, 0, 0], ["Mg", "3a", 0, 0, 0.4976], ["In", "3a", 0, 0, 0.7128], ["Nb", "3a", 0, 0, 0.207], ["O", "9b", 0.01, 0.7148, 0.1064], ["O", "9b", 0.0275, 0.3426, 0.2678]], "relaxed_in": "r²SCAN", "starting_structure": "a calculated one from the Alexandria database"}, "ground_state": {"method": "r²SCAN", "program": "dft", "energy_above_hull_meV_per_atom": 26, "magnetic_order": "none"}, "run_times": {"this_property": ["r²SCAN single point with band energies, 2 runs (10 atoms, 98 k-points): 7 s (bands at 1 k-point) and 11 s (bands at 78 k-points) on 4 vCPUs (AMD EPYC).", "r²SCAN single point with band energies, 4 runs (10 atoms, 98 k-points): from 7 s (bands at 262 k-points) to 14 s (bands at 320 k-points) on 16 vCPUs (AMD EPYC), summing to 42 s.", "BoltzTraP2, band interpolation and Boltzmann transport (10 atoms, 4 bands, 599 irreducible k-points): 13 s on 4 vCPUs (AMD EPYC).", "Together these used 13 vCPU-minutes."]}}